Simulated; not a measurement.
{"formula": "SnV3O8", "space_group": "P1", "property": "phonon spectrum", "method": {"name": "harmonic phonons by finite displacements in r²SCAN+U", "program": "The DFT code for the forces and phonopy 4.13 for the interpolation, with our own scripts for the force constants and sums", "known_error": "In our tests of r²SCAN on magnetic insulators, mostly with a U, the highest optical frequency at Γ, without any longitudinal shift, was typically 1% from the measured one and at worst 35% (17 crystals), and the entropy, which lacks the spins' part, up to 22% too low (4)."}, "notes": ["The force constants are from frozen waves at 8 distinct wavevectors, on a superlattice that is at least 9 Å across.", "The LO–TO splitting is from Born charges and ε∞ found by perturbation theory with PBEsol+U, on the crystal as relaxed in PBEsol+U, with a U of 2.4 eV on V, so the longitudinal modes and the highest frequency are less sure than the rest.", "The optical frequencies at Γ are without the shift of the longitudinal modes.", "On a superlattice under 10 Å across the displacements may be off by 5% or more, since it has few of the long waves on which they rest.", "The sums over the modes are given whether or not the crystal survives to each temperature, and leave out anharmonicity, thermal expansion and the spins' part.", "An instability between the calculated wavevectors could be missed, as could a weak one to a uniform strain.", "The Debye temperature is that of a Debye spectrum with the same mean frequency, and can lie far from the usual one, which rests on the sound waves.", "The dispersion's lines are in the reciprocal axes of the conventional cell, and run from Γ up to the wave that doubles the primitive cell. A point with * is interpolated, which is least sure for the lowest branches, and can make a real mode imaginary. At ζ = 0 the longitudinal modes have their shift for that direction. On a superlattice under 10 Å across, a low mode with * can be off by half or more, as one was in our test of HfVGe.", "Wavevectors q are in the reciprocal axes of the conventional cell.", "The values leave out spin–orbit coupling.", "The remaining notes are on the crystal's structure and ground state.", "r²SCAN+U can choose the wrong magnetic order, or give one to a crystal that really has none.", "A U can give moments to a compound with one d electron that really has none, as it does the metal SrVO₃, and VO₂, whose ions really pair.", "With a U, an order of the d orbitals can distort a crystal far more than it really does."], "caution": "Some of these results are doubtful; see the notes after them.", "structure": {"cell": {"a": 4.534, "b": 4.988, "c": 5.494, "alpha": 89.26, "beta": 89.34, "gamma": 89.15}, "sites": [["Sn", "1a", 0, 0, 0], ["V", "1a", 0.021, 0.5216, 0.346], ["V", "1a", 0.5043, 0.0197, 0.5032], ["V", "1a", 0.5152, 0.4917, 0.8309], ["O", "1a", 0.2299, 0.6506, 0.0481], ["O", "1a", 0.2344, 0.1705, 0.297], ["O", "1a", 0.2639, 0.6719, 0.5398], ["O", "1a", 0.2798, 0.1882, 0.7733], ["O", "1a", 0.7086, 0.8364, 0.7685], ["O", "1a", 0.7274, 0.3363, 0.5408], ["O", "1a", 0.7616, 0.3553, 0.0416], ["O", "1a", 0.7722, 0.8322, 0.2907]], "relaxed_in": "r²SCAN+U (U = 1 eV on V)", "starting_structure": "a calculated one from the Alexandria database"}, "values": {"has_imaginary_modes": false, "highest_frequency_cm-1": 826, "optical_frequencies_at_gamma_cm-1": [162, 174, 203, 206, 231, 258, 261, 293, 303, 312, 326, 343, 354, 361, 364, 390, 400, 420, 422, 456, 470, 484, 497, 511, 515, 528, 550, 603, 620, 648, 674, 694, 797], "highest_longitudinal_frequency_at_gamma_cm-1": 806, "frequencies_at_zone_boundary_cm-1": {"q = (0, 0, 1/2)": [101, 111, 140, 144, 186, 209, 222, 240, 271, 282, 293, 314, 327, 338, 342, 348, 365, 366, 392, 415, 423, 436, 445, 460, 471, 490, 509, 534, 561, 583, 620, 648, 649, 676, 764, 791], "q = (1/2, 0, 1/2)": [105, 118, 143, 182, 207, 208, 250, 253, 262, 264, 275, 282, 310, 324, 330, 344, 368, 379, 386, 418, 434, 440, 445, 464, 488, 489, 510, 519, 561, 582, 605, 636, 654, 679, 724, 826], "q = (0, 1/2, 0)": [111, 127, 140, 154, 162, 203, 219, 231, 234, 256, 272, 293, 309, 323, 331, 344, 378, 386, 392, 411, 437, 442, 458, 468, 477, 494, 503, 524, 552, 577, 615, 640, 659, 676, 734, 796], "q = (1/2, 1/2, 0)": [114, 139, 144, 168, 199, 204, 219, 228, 255, 273, 291, 293, 301, 312, 334, 344, 356, 366, 376, 393, 422, 439, 455, 467, 487, 502, 516, 528, 544, 552, 582, 596, 697, 716, 756, 774], "q = (1/2, 1/2, 1/2)": [120, 133, 148, 178, 187, 201, 207, 221, 259, 274, 291, 298, 314, 322, 332, 334, 357, 374, 397, 409, 423, 432, 469, 478, 486, 495, 510, 527, 556, 560, 596, 598, 676, 702, 724, 799], "q = (1/2, 0, 0)": [132, 148, 149, 171, 191, 220, 230, 244, 254, 271, 275, 296, 308, 322, 328, 338, 352, 374, 388, 395, 408, 423, 458, 473, 496, 501, 520, 524, 546, 561, 585, 596, 694, 714, 778, 789], "q = (0, 1/2, 1/2)": [137, 144, 172, 175, 191, 209, 225, 230, 260, 265, 282, 303, 314, 326, 342, 349, 372, 379, 386, 395, 433, 438, 454, 463, 484, 496, 511, 517, 551, 582, 596, 607, 688, 704, 749, 778]}, "dispersion_cm-1": {"(ζ, 0, 0)": {"ζ = 0": [0, 0, 0, 162, 176, 203, 215, 236, 258, 276, 301, 306, 314, 331, 347, 355, 361, 364, 390, 417, 421, 424, 456, 480, 487, 497, 511, 517, 548, 598, 609, 640, 673, 692, 737, 797], "ζ = 1/4*": [76, 89, 129, 171, 185, 203, 222, 234, 255, 274, 293, 300, 316, 326, 337, 349, 359, 368, 384, 404, 414, 428, 454, 477, 490, 505, 516, 527, 539, 581, 593, 613, 689, 703, 757, 795], "ζ = 1/2": [132, 148, 149, 171, 191, 220, 230, 244, 254, 271, 275, 296, 308, 322, 328, 338, 352, 374, 388, 395, 408, 423, 458, 473, 496, 501, 520, 524, 546, 561, 585, 596, 694, 714, 778, 789]}, "(0, ζ, 0)": {"ζ = 0": [0, 0, 0, 162, 175, 203, 207, 231, 259, 261, 294, 305, 312, 331, 351, 354, 363, 385, 392, 408, 420, 447, 457, 475, 488, 498, 511, 528, 541, 598, 618, 631, 653, 682, 694, 804], "ζ = 1/4*": [68, 81, 124, 158, 179, 193, 214, 229, 238, 248, 275, 297, 317, 329, 343, 365, 376, 383, 390, 407, 428, 444, 455, 473, 486, 491, 507, 530, 543, 588, 615, 640, 658, 669, 720, 801], "ζ = 1/2": [111, 127, 140, 154, 162, 203, 219, 231, 234, 256, 272, 293, 309, 323, 331, 344, 378, 386, 392, 411, 437, 442, 458, 468, 477, 494, 503, 524, 552, 577, 615, 640, 659, 676, 734, 796]}, "(0, 0, ζ)": {"ζ = 0": [0, 0, 0, 162, 178, 203, 210, 231, 260, 266, 294, 311, 312, 329, 346, 356, 363, 385, 392, 408, 421, 427, 456, 478, 485, 498, 514, 528, 547, 600, 618, 629, 657, 680, 744, 799], "ζ = 1/4*": [62, 66, 114, 158, 171, 202, 218, 242, 269, 279, 290, 301, 322, 336, 342, 354, 361, 377, 395, 409, 422, 430, 450, 474, 478, 491, 510, 532, 554, 591, 622, 635, 654, 679, 753, 796], "ζ = 1/2": [101, 111, 140, 144, 186, 209, 222, 240, 271, 282, 293, 314, 327, 338, 342, 348, 365, 366, 392, 415, 423, 436, 445, 460, 471, 490, 509, 534, 561, 583, 620, 648, 649, 676, 764, 791]}}, "density_of_states": {"bin_width_cm-1": 50, "percent_of_modes": [0, 1, 6, 7, 8, 10, 10, 10, 8, 10, 8, 6, 3, 4, 3, 2, 1]}, "mean_frequency_cm-1": 400, "mean_frequency_by_element_cm-1": {"Sn": 203, "V": 317, "O": 456}, "debye_temperature_of_the_mean_frequency_K": 767, "widest_gap_cm-1": 0, "zero_point_energy_meV_per_atom": 74.4, "vibrational_free_energy_meV_per_atom": {"50 K": 74, "100 K": 74, "200 K": 68, "298 K": 55, "600 K": -18, "1000 K": -169}, "vibrational_entropy_J_per_K_mol_atoms": {"50 K": 0.5, "100 K": 2.6, "200 K": 9.0, "298 K": 15.4, "600 K": 30.0, "1000 K": 42.1}, "isochoric_heat_capacity_J_per_K_mol_atoms": {"50 K": 1.3, "100 K": 5.5, "200 K": 13.6, "298 K": 18.2, "600 K": 22.8, "1000 K": 24.1}, "isochoric_specific_heat_at_298_K_J_per_g_K": 0.546, "mean_on_site_force_constant_N_per_m": {"Sn": 391, "V": 370, "O": 221}, "rms_displacement_along_one_axis_at_298_K_Å": {"Sn": 0.056, "V": 0.058, "O": 0.07}, "rms_displacement_along_one_axis_at_0_K_Å": {"Sn": 0.03, "V": 0.036, "O": 0.053}, "rms_displacement_by_axis_at_298_K_Å": {"Sn": {"a": 0.057, "b": 0.055, "c": 0.057}, "V": {"a": 0.059, "b": 0.055, "c": 0.059}, "O": {"a": 0.072, "b": 0.068, "c": 0.071}}}, "ground_state": {"method": "r²SCAN+U", "program": "dft", "energy_above_hull_meV_per_atom": 32, "magnetic_order": "ferromagnetic"}, "notes_on_the_results": {"notes": ["The zone's boundary is listed only where a wave doubles the cell. The softest mode there has 56% of its kinetic energy on Sn, 28% on V and 16% on O. Sn moves furthest.", "The spectrum has no gap wider than 6 cm⁻¹.", "The forces are those of its calculated ferromagnetic order at 0 K.", "Its d or f orbitals are ordered, and how its modes split depends on which of their states the search found.", "The remaining notes are on the crystal's structure and ground state.", "The crystal's relaxation began in space group P2 with 12 atoms in the primitive cell, and didn't keep that symmetry."]}, "run_times": {"this_property": ["r²SCAN+U single point, 325 runs (spin-polarised): from 25 s (12 atoms, 432 k-points) to 2.5 min (24 atoms, 6×6×6 k-mesh) on 16 vCPUs, summing to 7.0 h.", "PBEsol+U single point, 4 runs (12 atoms, spin-polarised): from 10 s (48 k-points, light settings) to 55 s (384 k-points) on 4 vCPUs, summing to 92 s.", "PBEsol+U single point (12 atoms, 72 k-points, spin-polarised): 3 s on one H100 GPU.", "PBEsol+U search for the lowest filling of the orbitals, 2 runs (12 atoms, 24 k-points, spin-polarised, light settings): 8 to 53 s each on 4 vCPUs.", "PBEsol+U relaxation, 2 runs (12 atoms, spin-polarised): 64 s (144 k-points, 8 steps) and 2.6 min (300 k-points, 2 steps) on 4 vCPUs (AMD EPYC).", "PBEsol+U single point with band energies, 3 runs (12 atoms, 300 k-points, spin-polarised): from 36 s (bands at 38 k-points) to 89 s (bands at 485 k-points) on 4 vCPUs (AMD EPYC 9R45), summing to 2.7 min.", "PBEsol+U DFPT permittivity and Born charges with their ground state (12 atoms, 180 k-points, 288-point k-mesh for the field's response in a reduced basis, 768-point k-mesh for the sum of the electric susceptibility, spin-polarised): 4.8 min on 16 vCPUs (Intel Xeon).", "phonopy, phonon spectrum and thermal properties from given force constants (12 atoms): 20 s on 4 vCPUs (Intel Xeon).", "phonopy, phonon density of states from given force constants (12 atoms): 9 s on 4 vCPUs (Intel Xeon).", "phonopy, phonon dispersion from given force constants (12 atoms): 2 s on 4 vCPUs (Intel Xeon).", "Together these used 113 vCPU-hours and 3 s of an H100."]}}